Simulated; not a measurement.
{"formula": "VOF", "space_group": "Pnma", "property": "relaxed structure and formation energy", "method": {"name": "r²SCAN+U (U = 1 eV on V)", "program": "dft", "known_error": "On oxides and halides with a U in our tests, it missed measured formation enthalpies by 0.03 eV per atom and volumes by 1% on average. Its competing phases and elements may have used any of our builds. Put on one zero, their energies agreed within 0.13 meV per atom in nine of ten, but about one magnetic run in fifty ended in another state."}, "notes": ["A learned potential took the relaxation's first steps, and DFT finished it. No distortion of lower symmetry was looked for, except any that an order of spins or orbitals brings, so the crystal may be unstable against one.", "The hull is built from a list of measured and predicted phases of these elements, in the same method. Most of those were relaxed by a learned potential and then loosely by DFT, which in a few left the potential's cell as it was.", "The energies of the metals with a U, and of O₂, F₂ and Cl₂, each have a shift that is fitted to measured formation enthalpies.", "In our tests on fluorides of Cr and Co, the method favoured the metal's higher valence by about 0.2 eV per metal atom, which bears on the energy above the hull.", "The formation energy is relative to V's fitted energy, O₂'s fitted energy and F₂'s fitted energy.", "In our tests on oxides, the gap in r²SCAN with a U missed measured ones by 0.5 eV on average, and was about as often too wide as too narrow.", "r²SCAN+U can choose the wrong magnetic order, or give one to a crystal that really has none."], "caution": "Some of these results are doubtful; see the notes after them.", "structure": {"cell": {"a": 9.849, "b": 3.252, "c": 3.712}, "sites": [["V", "4c", 0.101, 0.25, 0.2357], ["O", "4c", 0.0212, 0.25, 0.7433], ["F", "4c", 0.2775, 0.25, 0.5616]], "relaxed_in": "r²SCAN+U (U = 1 eV on V)", "before_relaxation": {"source": "a calculated one from the Materials Project", "space_group": "Pnma", "cell": {"a": 10.046, "b": 3.312, "c": 3.773}, "sites": [["V", "4c", 0.1007, 0.25, 0.2361], ["O", "4c", 0.0209, 0.25, 0.7432], ["F", "4c", 0.2774, 0.25, 0.569]]}}, "values": {"formation_energy_eV_per_atom": -2.812, "energy_above_hull_meV_per_atom": 35, "band_gap_eV": 1.6, "gap_is_direct": false, "least_direct_gap_eV": 1.66, "density_g_per_cm3": 4.8, "volume_Å3_per_atom": 9.91, "magnetic_order": "ferromagnetic", "kind_of_order_is_decided_in_this_method": false, "net_moment_μB_per_formula_unit": 2.0, "dimensions_of_bonding": 3, "is_polar": false, "nearest_neighbours_Å": {"V–O": 1.99, "V–F": 2.12}, "neighbours": {"V": "4 O (1 at 1.99, 2 at 2.02 and 1 at 2.04 Å) and 3 F at 2.12 Å", "O": "4 V (1 at 1.99, 2 at 2.02 and 1 at 2.04 Å)", "F": "3 V at 2.12 Å"}, "shortest_distances_of_other_pairs_Å": {"V–V": 3.11}, "lowest_mixture_of_other_formulas": [{"formula": "V2O3", "space_group": "C2/c", "share_of_atoms": 0.556, "formation_energy_eV_per_atom": -2.517, "structure_is_from": "the Materials Project"}, {"formula": "VF3", "space_group": "R-3c", "share_of_atoms": 0.444, "formation_energy_eV_per_atom": -3.192}], "energy_above_that_mixture_meV_per_atom": 5}, "measured": ["Measured on VOF (rutile, P42/mnm): density 4.41 g/cm³ (X-ray density, X-ray cell).", "Measured on VOF (rutile, P42/mnm): density 4.46 g/cm³ (directly observed density)."], "notes_on_the_results": {"notes": ["Through its 4 O and 3 F, V shares edges with 6 V, and corners with 6 V.", "The crystal lies 35 meV per atom above another structure of this formula, one from our own calculations in space group Pmn2_1. That structure has a formation energy of −2.847 eV per atom and 11.0 Å³ per atom, and is listed with 6 atoms in its primitive cell. On its own mesh of k-points, that structure's gap is 0.7 eV in r²SCAN+U (a full calculation may find another magnetic order, and a gap that differs by about 1 eV).", "The magnetic order is undecided, since the lowest states are too close to rank with confidence.", "The gap depends on the order: in r²SCAN+U and on the same k-points, another state, with opposed spins and no net moment, has a gap that is 0.08 eV wider.", "Occupations of the d shells' natural orbitals, out of 1 for each spin, with U = 1 eV on V: V, majority 0.99 × 2, 0.24, 0.21, 0.17 and minority 0.19, 0.16, 0.13, 0.06 × 2.", "The electrons with a U may settle in several states, and this is the lowest that a search found in this cell.", "The band gap is indirect, from a point near k = (0, 0.15, 0) to a point near k = (0.01, 0.02, 0.42). Both edges of the gap belong to the majority spin. The least direct gap within one spin lies at a point near k = (0.01, 0.02, 0.45). Here k is in the reciprocal axes of the conventional cell."]}, "run_times": {"relaxation_and_ground_state": ["The learned potential PET-OMat, first guess at the structure, which DFT may not use (12 atoms): 6 s on 4 vCPUs (AMD EPYC).", "r²SCAN+U single point, 19 runs: from 5 s (12 atoms, 72 k-points, light settings) to 26 s (12 atoms, 324 k-points, spin-polarised) on 4 vCPUs (Intel Xeon), summing to 3.6 min.", "r²SCAN+U single point, 9 runs (spin-polarised): from 4 s (24 atoms, 48 k-points, light settings) to 78 s (48 atoms, 128 k-points) on 16 vCPUs, summing to 3.5 min.", "r²SCAN+U search for the lowest filling of the orbitals, 2 runs (12 atoms, spin-polarised, light settings): 10 s (30 k-points) and 15 s (18 k-points) on 4 vCPUs (Intel Xeon).", "r²SCAN+U relaxation (12 atoms, 72 k-points, spin-polarised, 6 steps): 19 s on 4 vCPUs (Intel Xeon).", "r²SCAN+U relaxation, 2 runs (spin-polarised): 14 s (48 atoms, 20 k-points, 5 steps) and 27 s (24 atoms, 48 k-points, 6 steps) on 16 vCPUs.", "r²SCAN+U single point with band energies, 3 runs (12 atoms, 512 k-points, spin-polarised): from 10 s (bands at 23 k-points) to 19 s (bands at 37 k-points) on 16 vCPUs (Intel Xeon), summing to 48 s.", "Together these used 97 vCPU-minutes."]}}